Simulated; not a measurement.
{"step": "O–H → H on another O, sought towards the channel's middle, in a cell of charge +1", "site": "one of the stack's own O atoms", "place": "0.8 Å into the amorphous InGa₃Zn₂O₈ from interface 2, amorphous InGa₃Zn₂O₈ over amorphous Al₂O₃", "stack": "amorphous Al₂O₃ on amorphous InGa₃Zn₂O₈", "series": ["a proton's hop in amorphous InGa₃Zn₂O₈, towards the channel's middle, in a stack of amorphous Al₂O₃ on amorphous InGa₃Zn₂O₈, by its depth at interface 2, amorphous InGa₃Zn₂O₈ over amorphous Al₂O₃"], "model": "The clean cell has 270 atoms and is 11.0 × 11.0 Å in the plane. It repeats 14 Å of amorphous InGa₃Zn₂O₈ and 11 Å of amorphous Al₂O₃, with no vacuum. The periodic stack has 14 Å of amorphous InGa₃Zn₂O₈ and 11 Å of amorphous Al₂O₃, with two abrupt interfaces and no hydrogen. Both glasses were melted and quenched together, with walls to keep their cations from mixing, on the learned potential NEP89, and then annealed on the learned potential PET-MAD, while a restraint kept the layers from polarising along the normal. This one was chosen from 8 that r²SCAN relaxed, by their energies, gaps, built-in fields and odd coordinations. It was quenched as InGaZnO₄, and Ga then replaced half of the In, evenly in depth and on the sites with fewer neighbours. r²SCAN aged it by keeping whichever of 1022 local disturbances lowered it, and relaxed its atoms and its period at a fixed area. The glass rearranged on that replacement, with atoms moving by up to 2.2 Å, so a site may have other neighbours than in the InGaZnO₄ stack. It is one model of many possible local structures.", "method": "Plane-wave PAW DFT in our DFT code, with waves that fade out about a cutoff of 510 eV and end at 561, the one k-point (¼, ¼, ¼) and 0.01 eV of Gaussian smearing. A model of springs sketched routes for this step, with its possible partners and the sides from which they meet. A learned potential followed those, and proposed 2 routes. The meta-GGA r²SCAN took a single point at each one's top, and relaxed the ends of each, with all atoms free in a fixed lattice. It ran a climbing-image nudged elastic band of five inner images on 1 of them. The screened hybrid HSE06 then relaxed that route's ends and band again. The values in the double range-separated hybrid HISS are single points on HSE06's structures. A charge's periodic images are removed by this study's own solution of Komsa and Pasquarello's model for layered dielectrics. A band edge is the bulk's in the same functional, lined up by the potential in its layer. Every functional's start, top and end were solved with a search for lower electronic states. This is one step at one site of one model, and another mechanism can be lower. The energies have no vibrations, tunnelling or temperature.", "known_errors": "Against 10 measured activation energies of H₂'s reaction with dangling bonds and of the H's loss, with zero-point terms, HSE06 was 0.35 eV off on average (16% of their size). That missed our marks, but beat predicting no change between like cases. The others' mean misses were: HISS 0.36 eV (17%), r²SCAN 0.39 eV (18%). At the Si and Ge of a channel, its barriers counted from H₂ in the gas were on average 0.33 eV too low (21%), and its energies to free an H atom 0.48 eV too high (18%). Some of the measured barriers count from H₂ dissolved in the oxide, which could move that first error by 0.1 eV (6%) either way. Those are all in Si, SiGe, SiC or SiO₂, and no other material's, passivant's or step's energy was checked. In 162 cases drawn at random, a wider search from another seed found a top over 0.1 eV lower in r²SCAN for 11, by up to 1.05 eV (65% of its barrier). In 124 cases, VASP's r²SCAN barrier on the same structures differed by 0.01 eV on average (0.9%).", "notes": ["In HSE06 and r²SCAN the program warned that an end may lie above its minimum, which would make the barrier from it too low.", "In HSE06 and r²SCAN the top still has the end's bonds unstretched. They change between other images, where a top of their own wasn't climbed, and could be higher.", "In HSE06 the path dips at least 0.10 eV under its start on that side of the top, so the barrier from that dip is higher.", "In r²SCAN the path dips at least 0.09 eV under its start on that side of the top, so the barrier from that dip is higher.", "In r²SCAN another route's start, with the reactants placed otherwise, lies 0.50 eV under this one's, so the barrier from there is that much higher.", "The two paths differ in whether O82–Al149 and O82–Al176 change, so some of the functionals' spread may come from that."], "conventions": "The reaction energy is the end's less the start's. Each is this route's own local minimum, with the reactants or the products side by side, and their lowest form can lie well under it. Atoms keep their numbers in the clean stack, but for added ones and the site's own H, which follow those, and z runs across the layers. Each near atom is given in one periodic image, so a bond may cross the cell's edge. An IAO charge is an atom's charge in our DFT code's intrinsic atomic orbitals. This thin cell's gap is wider than the bulk's, so it can hold a carrier on atoms that it would leave in a thick layer.", "bonds_in_HSE06": {"broken": ["Zn48–O121", "Zn58–O243", "O135–H271"], "formed": ["Ga32–O135", "Zn58–O257", "O121–H271"]}, "barrier_eV": {"HSE06": 0.24, "HISS": 0.2, "r²SCAN": 0.21}, "reverse_barrier_eV": {"HSE06": 0.59, "HISS": 0.55, "r²SCAN": 0.56}, "reaction_energy_eV": {"HSE06": -0.35, "HISS": -0.35, "r²SCAN": -0.36}, "agreement_of_the_functionals": {"spread_of_the_barrier": "0.04 eV, or 17% of HSE06's barrier", "all_give_the_reaction_energy_one_sign": true}, "paths": {"HSE06": {"distance_along_it_angstrom": [0.0, 0.73, 1.67, 2.6, 3.41, 4.19, 5.08], "uncorrected_energy_eV": [0.0, -0.1, -0.08, 0.09, 0.23, -0.13, -0.34], "lengths_angstrom": {"Ga32–O135": [2.75, 2.47, 2.36, 2.2, 2.14, 2.12, 2.15], "Zn48–O121": [2.16, 2.32, 2.41, 2.68, 2.86, 2.7, 2.55], "Zn58–O243": [2.18, 2.15, 3.09, 3.38, 3.51, 3.39, 3.25], "Zn58–O257": [3.07, 3.06, 2.19, 2.11, 2.08, 2.08, 2.03], "O121–H271": [1.47, 1.0, 1.0, 0.96, 0.95, 0.97, 0.99], "O135–H271": [1.02, 1.58, 1.62, 2.29, 3.08, 3.68, 4.02]}}, "r²SCAN": {"distance_along_it_angstrom": [0.0, 0.8, 1.6, 2.53, 3.39, 4.18, 5.04], "uncorrected_energy_eV": [0.0, -0.09, -0.07, 0.06, 0.19, -0.16, -0.36], "lengths_angstrom": {"Ga32–O135": [2.75, 2.38, 2.38, 2.2, 2.15, 2.12, 2.16], "Zn48–O121": [2.16, 2.34, 2.4, 2.66, 2.86, 2.69, 2.54], "Zn58–O243": [2.18, 2.19, 2.98, 3.36, 3.53, 3.39, 3.23], "Zn58–O257": [3.04, 2.97, 2.23, 2.1, 2.06, 2.07, 2.03], "O82–Al149": [2.18, 2.23, 2.49, 2.56, 2.58, 2.58, 2.57], "O82–Al176": [2.48, 2.44, 2.21, 2.15, 2.13, 2.14, 2.14], "O121–H271": [1.46, 1.0, 1.0, 0.97, 0.96, 0.97, 0.99], "O135–H271": [1.04, 1.63, 1.63, 2.29, 3.1, 3.69, 4.0]}}}, "hydrogen's_vibrations_in_r²SCAN": {"moving_atoms_with_all_others_held": ["H271"], "harmonic_modes_per_cm": {"start": [1072, 1187, 2310], "top": ["400i", 853, 3704], "end": [935, 1152, 3055]}, "zero_point_energy_to_add_eV": {"barrier": {"H": -0.001, "D": -0.001}, "reverse_barrier": {"H": -0.036, "D": -0.026}, "reaction_energy": {"H": 0.035, "D": 0.025}}}, "rates": {"about": "Estimates as (kT/h) exp(−barrier/kT), with any zero-point term above, and with no entropy or tunnelling. They are for atoms that already lie as at that end, so the supply of a reactant isn't in them. A barrier under 0.15 eV has none, nor has a path with no top between its ends, or an end that is held or that lies over a dip. The isotope ratio is from the harmonic partition functions of the modes above. An error of 0.1 eV is a factor of 18 at 125 °C, and of 6 at 400 °C.", "forward at 125 °C": {"log10_per_second": {"r²SCAN": 10.3}, "rate_over_that_with_D_for_every_moving_H": 1.0}, "forward at 400 °C": {"log10_per_second": {"r²SCAN": 11.6}, "rate_over_that_with_D_for_every_moving_H": 1.1}, "reverse at 125 °C": {"log10_per_second": {"HSE06": 5.9, "HISS": 6.4, "r²SCAN": 6.3}, "spread_in_decades": 0.5, "rate_over_that_with_D_for_every_moving_H": 1.4}, "reverse at 400 °C": {"log10_per_second": {"HSE06": 9.0, "HISS": 9.3, "r²SCAN": 9.2}, "spread_in_decades": 0.3, "rate_over_that_with_D_for_every_moving_H": 1.3}}, "electrons_in_HSE06": {"gap of amorphous InGa₃Zn₂O₈, eV": 2.86, "start": {"iao_charges": {"H271": 0.36, "O121": -1.07, "O135": -0.78}}, "top": {"iao_charges": {"H271": 0.36, "O121": -0.88, "O135": -0.84}}, "end": {"iao_charges": {"H271": 0.36, "O121": -0.91, "O135": -0.84}}}, "ends_in_HSE06": {"start": [{"atom": "H271", "bonds_angstrom": {"O135": 1.023}}, {"atom": "O121", "bonds_angstrom": {"Zn58": 1.87, "Ga34": 1.885, "Zn48": 2.156}, "bond_angles_degrees": [91.0, 103.0, 144.1]}, {"atom": "O135", "bonds_angstrom": {"H271": 1.023, "Al181": 1.789, "Ga5": 2.04}, "bond_angles_degrees": [93.1, 124.0, 134.5]}], "end": [{"atom": "H271", "bonds_angstrom": {"O121": 0.988}}, {"atom": "O121", "bonds_angstrom": {"H271": 0.988, "Ga34": 1.921, "Zn58": 1.954}, "bond_angles_degrees": [97.4, 107.2, 107.6]}, {"atom": "O135", "bonds_angstrom": {"Al181": 1.788, "Ga5": 1.956, "Ga32": 2.149}, "bond_angles_degrees": [89.5, 119.3, 129.2]}]}, "near_atoms_in_HSE06_angstrom": {"start": {"H271": [-0.53, 1.39, -1.19], "O121": [-0.51, 0.69, 0.11], "Zn48": [1.57, 1.22, -0.01], "Zn58": [-1.74, -0.46, 0.93], "Ga34": [-0.94, 2.37, 0.85], "O247": [2.19, 0.07, 1.48], "O67": [0.72, 2.94, 0.36], "O93": [2.31, 0.34, -1.66], "O131": [0.71, -2.68, 1.09], "O135": [-0.67, 1.78, -2.12], "Ga5": [-1.45, 0.04, -2.85], "O243": [-0.62, -0.85, 2.76], "O257": [-2.93, 0.36, -1.77], "O89": [0.19, -0.67, -3.58], "O195": [-1.55, 2.07, 2.56], "In33": [1.28, -0.17, 3.36], "O256": [-2.62, 2.67, -0.02], "Ga17": [-1.07, -2.65, 2.67], "Zn50": [-1.75, 0.56, 3.68], "Ga32": [-3.35, 2.19, -1.66], "Al181": [0.22, 2.97, -3.13], "O194": [1.18, 1.93, -4.22], "O73": [-1.42, 1.14, -4.49], "O208": [-1.08, 3.89, -3.93], "Al166": [-2.27, 2.71, -4.6]}, "top, those over 0.1 Å from the start": {"H271": [0.0, 0.0, 0.0], "O121": [-0.76, 0.37, 0.45], "Zn48": [1.89, 1.36, -0.01], "Zn58": [-2.38, -0.6, 0.2], "Ga34": [-0.95, 2.23, 0.83], "O67": [0.68, 2.81, 0.32], "O93": [2.39, 0.43, -1.68], "O135": [-1.01, 1.94, -2.16], "Ga5": [-1.44, 0.16, -2.83], "O243": [-0.49, -1.01, 3.12], "O257": [-2.92, 0.23, -1.63], "In33": [1.36, -0.23, 3.38], "Zn50": [-1.65, 0.47, 3.64], "Ga32": [-3.09, 2.23, -1.72], "Al181": [0.12, 2.98, -3.07]}, "end, those over 0.1 Å from the start": {"H271": [-0.35, -0.09, 1.27], "O121": [-0.6, 0.35, 0.42], "Zn48": [1.73, 1.28, -0.07], "Zn58": [-2.33, -0.53, 0.18], "Ga34": [-0.96, 2.2, 0.8], "O67": [0.65, 2.83, 0.29], "O135": [-1.01, 1.92, -2.15], "Ga5": [-1.42, 0.14, -2.82], "O243": [-0.45, -0.83, 2.81], "O257": [-2.91, 0.22, -1.62], "In33": [1.41, -0.19, 3.42], "O256": [-2.61, 2.58, 0.03], "Ga17": [-1.02, -2.55, 2.59], "Zn50": [-1.66, 0.51, 3.65], "Ga32": [-3.1, 2.22, -1.73], "Al181": [0.11, 2.97, -3.06]}}, "run_times": ["r²SCAN relaxation in our DFT code (270 atoms): 85 s on 16 vCPUs (AMD EPYC).", "r²SCAN single point with a search for lower states in our DFT code, 4 runs (270 to 271 atoms): 137 to 229 s each on 16 vCPUs (AMD EPYC).", "sketches of the reaction's routes from a model of springs: 4 s on 2 vCPUs (AMD EPYC).", "searches for saddles and their ends with a learned potential, and not DFT (271 atoms): 37 s on one shared H100.", "r²SCAN single point in our DFT code, 2 runs (271 atoms): 46 to 54 s each on 16 vCPUs (AMD EPYC).", "r²SCAN relaxation of a reaction's end in our DFT code, 6 runs (271 atoms): 94 to 162 s each on 16 vCPUs (AMD EPYC).", "r²SCAN elastic band in our DFT code (271 atoms): 1,129 s on 16 vCPUs (AMD EPYC).", "HSE06 relaxation in our DFT code (270 atoms): 25 s on one H200.", "HSE06 single point with a search for lower states in our DFT code (270 atoms): 588 s on 32 vCPUs (AMD EPYC).", "HSE06 relaxation of a reaction's end in our DFT code (271 atoms): 22 s on one H200.", "HSE06 relaxation of a reaction's end in our DFT code (271 atoms): 18 s on one H100.", "HSE06 elastic band in our DFT code (271 atoms): 105 s on one H100.", "HSE06 single point with a search for lower states in our DFT code, 2 runs (271 atoms): 37 to 42 s each on one H200.", "HSE06 single point with a search for lower states in our DFT code (271 atoms): 40 s on one H100.", "HISS single point with a search for lower states in our DFT code (271 atoms): 57 s on one H200.", "HISS single point with a search for lower states in our DFT code (270 atoms): 559 s on 32 vCPUs (AMD EPYC).", "HISS single point with a search for lower states in our DFT code, 2 runs (271 atoms): 57 s each on one H100.", "r²SCAN displacements of hydrogen in our DFT code, 3 runs (271 atoms): 240 to 387 s each on 16 vCPUs (AMD EPYC, Intel Xeon)."]}